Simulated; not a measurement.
{"formula": "NaVSe2", "space_group": "R-3m", "property": "Bader charges", "method": {"name": "r²SCAN, with Bader's analysis of the density", "program": "our DFT code", "known_error": "In our tests on over 100 crystals, our DFT code's and VASP's mean charges of an element differed by 0.01 e in the median, and by about 0.3 e at most, in perchlorates, where our DFT code's match a calculation with all the electrons."}, "notes": ["A Bader charge is not an oxidation state: in a salt it's usually smaller, and in an alloy it also counts how the atoms share the space.", "Our own script averages the atoms' charges, and gives any maximum of the density on a bond between two like atoms of a non-metal or metalloid to those atoms.", "Electrons between the atoms, as in an electride, count as an atom's unless the density has a maximum there.", "The remaining notes are on the crystal's structure and ground state.", "Without a U, r²SCAN can turn an insulating sulfide or selenide with moments into a metal, as r²SCAN did GaV₄S₈ in our tests, though most such metals had no gap in HSE06 either.", "r²SCAN can give a metal moments that are too large, or that the real one lacks, and can choose the wrong order."], "caution": "The crystal's structure or ground state is in some doubt; see the notes after the results.", "structure": {"cell": {"a": 3.754, "c": 20.597}, "sites": [["Na", "3a", 0, 0, 0], ["V", "3b", 0, 0, 0.5], ["Se", "6c", 0, 0, 0.2361]], "relaxed_in": "r²SCAN", "starting_structure": "a calculated one from the Materials Project"}, "values": {"mean_charges_e": {"Na": 0.85, "V": 1.44, "Se": -1.14}, "mean_basin_volumes_Å3": {"Na": 9.3, "V": 10.9, "Se": 31.8}}, "ground_state": {"method": "r²SCAN", "program": "our DFT code", "energy_above_hull_meV_per_atom": 0, "magnetic_order": "ferromagnetic", "kind_of_order_is_decided_in_this_method": false}, "notes_on_the_results": {"notes": ["The remaining notes are on the crystal's structure and ground state.", "The magnetic order is undecided, since an order that lay near or below parallel spins in rougher runs has no final run on this structure.", "A distortion to a lower symmetry strains the crystal by up to 1.4%, which is averaged out in the structure that is given."]}, "run_times": {"this_property": ["Our DFT code, r²SCAN single point with Bader charges (8 atoms, 600 k-points, spin-polarised): 59 s on 16 vCPUs (AMD EPYC)."]}}